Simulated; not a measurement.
{"formula": "C13H17NO4", "space_group": "P-1", "property": "orbital make-up of the electronic states", "method": {"name": "r²SCAN+rVV10, with Löwdin's projections of the states", "program": "our DFT code", "known_error": "In our tests on 61 crystals, our DFT code and VASP agreed within 0.05 eV on a centre and 1 point on a share nine times in ten, but another choice of orbitals often changes a share by 10 to 60% of itself, and typically moves a centre by 0.1 eV, or by 0.3 for an early metal's d and 0.7 for a metal's p."}, "notes": ["Our DFT code projects the states on free atoms' orbitals, made orthogonal by Löwdin's method, and our own script averages over energy, so counts and shares are approximate.", "A shell's centre is the mean energy of the middle 80% of its filled states, over all its element's atoms, and its marks are the means around their 10% and 90% points. Its count includes its share of the bonds, so a formally empty shell has one too.", "What a shell has below the lowest energy that is counted, as in the 2s bands of N, O and F, is left out, so its count can be short.", "Energies are from the valence-band top, and states are counted down to −12 eV. A shell may have gaps between its marks, so its centre is a mean and needn't be a level. Weight in a distant band can pull a mark far out, and the centre too.", "The shares of the highest filled and the lowest empty state are means over any states that are degenerate with them. Those within 0.3 eV can differ, since a flatter band nearby can outweigh that state.", "The rest of the states lies in shells that aren't named, such as most elements' outer s, or in no orbital, as between the atoms.", "The remaining notes are on the crystal's structure and ground state.", "In a crystal of molecules, the gap in r²SCAN+rVV10 was typically 35 to 45% narrower than by G₀W₀ in our tests."], "values": {"filled_shells": {"C 2p": {"electrons_per_atom": 2.7, "centre_eV": -4.56, "lower_mark_eV": -8.7, "upper_mark_eV": -1.1}, "H 1s": {"electrons_per_atom": 0.7, "centre_eV": -5.06, "lower_mark_eV": -9.6, "upper_mark_eV": -2.2}, "O 2p": {"electrons_per_atom": 4.4, "centre_eV": -3.66, "lower_mark_eV": -7.6, "upper_mark_eV": -1.0}, "N 2p": {"electrons_per_atom": 3.8, "centre_eV": -4.96, "lower_mark_eV": -9.6, "upper_mark_eV": -0.5}}, "shares_within_0.3_eV_of_the_valence_band_top_percent": {"C 2p": 89, "N 2p": 5, "O 2p": 4, "H 1s": 1, "the rest": 1}, "shares_within_0.3_eV_of_the_conduction_band_bottom_percent": {"C 2p": 75, "O 2p": 13, "H 1s": 4, "the rest": 7}, "shares_of_the_highest_filled_state_percent": {"C 2p": 96, "O 2p": 2, "H 1s": 1, "the rest": 1}, "shares_of_the_lowest_empty_state_percent": {"C 2p": 75, "O 2p": 12, "H 1s": 6, "the rest": 7}}, "structure": {"cell": {"a": 7.91, "b": 8.182, "c": 9.873, "alpha": 103.99, "beta": 96.71, "gamma": 96.07}, "sites": [["C", "2i", 0.0086, 0.0609, 0.2938], ["C", "2i", 0.0482, 0.7329, 0.4876], ["C", "2i", 0.0946, 0.8108, 0.6315], ["C", "2i", 0.1454, 0.6177, 0.4169], ["C", "2i", 0.1562, 0.1409, 0.2315], ["C", "2i", 0.1966, 0.3229, 0.0751], ["C", "2i", 0.2199, 0.4776, 0.9048], ["C", "2i", 0.2389, 0.7687, 0.7038], ["C", "2i", 0.2637, 0.0023, 0.1754], ["C", "2i", 0.2888, 0.5764, 0.4903], ["C", "2i", 0.335, 0.6511, 0.634], ["C", "2i", 0.4134, 0.1686, 0.6302], ["C", "2i", 0.4706, 0.8348, 0.2387], ["H", "2i", 0.0236, 0.8398, 0.9401], ["H", "2i", 0.0665, -0.0054, 0.3672], ["H", "2i", 0.0648, 0.236, 0.5691], ["H", "2i", 0.0742, 0.0352, 0.7916], ["H", "2i", 0.1101, 0.5595, 0.3047], ["H", "2i", 0.1575, 0.4667, 0.7984], ["H", "2i", 0.2382, 0.2389, 0.3153], ["H", "2i", 0.2161, 0.6045, 0.9709], ["H", "2i", 0.2777, 0.829, 0.8154], ["H", "2i", 0.353, 0.4545, 0.9045], ["H", "2i", 0.3656, 0.4882, 0.4343], ["H", "2i", 0.318, 0.055, 0.5942], ["H", "2i", 0.3481, 0.2811, 0.653], ["H", "2i", 0.3801, 0.7179, 0.1981], ["H", "2i", 0.4466, 0.621, 0.6931], ["H", "2i", 0.4592, 0.1442, 0.846], ["H", "2i", 0.4875, 0.1771, 0.5453], ["O", "2i", 0.1217, 0.3517, 0.9548], ["O", "2i", 0.2464, 0.9218, 0.0525], ["O", "2i", 0.3409, 0.3875, 0.1343], ["O", "2i", 0.3721, 0.9758, 0.2776], ["N", "2i", 0.09, 0.2152, 0.1219]], "relaxed_in": "r²SCAN+rVV10", "starting_structure": "a measured one from the Crystallography Open Database"}, "ground_state": {"method": "r²SCAN+rVV10", "program": "our DFT code", "energy_above_hull_meV_per_atom": 157, "magnetic_order": "none"}, "notes_on_the_results": {"notes": ["The remaining notes are on the crystal's structure and ground state.", "Its volume ends 8% smaller and its cell's b ends 7% shorter than in the measured structure from which it began. The calculation leaves out thermal and zero-point expansion."]}, "run_times": {"this_property": ["Our DFT code, r²SCAN+rVV10 single point with density of states (70 atoms, 48 k-points, 294-point k-mesh for the density of states): 4.0 min on 16 vCPUs (Intel Xeon)."]}}